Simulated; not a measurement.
{"material": "P6₃/mmc Ti₃Al(0001) on Pm-3m ScRh₃(111)", "family": "joints between two conductors", "design": {"substrate": "ScRh3", "film": "Ti3Al", "fit": 1}, "method": "One abrupt interface between two stoichiometric slabs in vacuum, at 0 K, with the film strained to the substrate. Each crystal was relaxed beforehand in r²SCAN+rVV10 in VASP. The learned potential PET-MAD ranked its faces and endings, and with D3 chose the arrangement, and but for a ferromagnet set the film's thinning and inner displacements and each slab's far face, which DFT holds as they are. r²SCAN+rVV10 in our DFT code (PAW, 480 eV, dipole correction) relaxed up to 6 Å on each side of the interface, and the same atoms of each slab alone, for up to three pairs of endings. The values are those of the pair with the highest work of separation less what its two cuts cost in the potential.", "check_against_measurements": {"summary": "The works were compared with published values for 30 pairs. The 6 pairs of solid elements, whose values rest on estimated surface energies, were 0.27 J/m² off (root mean square), but the 24 of a metal on a carbide, nitride or boride, mostly measured as liquid drops and then raised by 28% (the median by which the solid metals' calculated surface energies exceed their liquids' measured surface tensions), were 1.3 J/m² too high on average, and their differences hardly beat predicting none (1.15 against 1.26 J/m²). The work functions of 41 faces, nearly all of elements, were 0.31 eV off, and 0.11 eV too low on average. Works between other compounds, and the distance, are unchecked. About a fifth of the library was added after this comparison: most of its magnets, ordered alloys and semimetals, every crystal of over 24 atoms, and those with Pr, Nd or a noble gas.", "properties": {"work of separation": {"bar": "missed, with an error in a change of 1.18 J/m², against a bar of 0.45 and 1.44 for predicting no change", "least_change_taken_as_resolved": "1.45 J/m²"}, "contact potential": {"bar": "missed, with an error in a change of 0.41 eV, against a bar of 0.30 and 0.82 for predicting no change", "least_change_taken_as_resolved": "0.45 eV"}}}, "warnings": ["Nothing tests whether the two crystals would react, or whether this interface could be grown. Other faces, endings or oxygen contents can give very different values."], "substrate": {"formula": "ScRh3", "space_group": "Pm-3m", "lattice_lengths_A": [3.891, 3.891, 3.891], "face": "(111)", "cells_in_the_ending": 1, "outer_planes_before_relaxing": "ScRh₃, ScRh₃ at 2.2 Å", "bare_work_function_eV": 4.33}, "film": {"formula": "Ti3Al", "space_group": "P6_3/mmc", "lattice_lengths_A": [5.74, 5.74, 4.624], "face": "(0001)", "cells_in_the_ending": 1, "outer_planes_before_relaxing": "Ti₃Al, Ti₃Al at 2.3 Å", "bare_work_function_eV": 4.45}, "fit": "1 cell of Ti₃Al(0001) on 1 of ScRh₃(111), with [2-1-10] along [10-1], in 26.2 Å² and 44 atoms; the film is strained by −4.2% and −4.2% in the plane and +2.2% along its normal", "values": {"work_of_separation_J_per_m2": 5.27, "shortest_distance_across_A": 2.49, "contact_potential_eV": 0.13}, "standard_errors": {}, "definitions": {"work_of_separation_J_per_m2": "The energy to part the interface into two relaxed slabs, with the film still strained.", "shortest_distance_across_A": "The shortest distance between an atom of the substrate and one of the film.", "contact_potential_eV": "The film's work function less the substrate's, on the bare faces that join."}, "search": ["the learned potential PET-MAD, with D3's dispersion, relaxed 32 placings, and has a work of separation of 5.45 J/m² for this one", "ScRh₃ ends, before relaxing and in one cell of its face, in ScRh₃, ScRh₃ at 2.2 Å", "Ti₃Al ends, before relaxing and in one cell of its face, in Ti₃Al, Ti₃Al at 2.3 Å"], "other_endings": [], "bonding": "shortest distance across 2.49 Å (Ti–Rh, the film's atom first); contacts within 1.17 times their covalent radii and 0.7 Å of both atoms' shortest: Ti–Rh 26.7 per nm² at 2.49–2.71 Å, Al–Rh 7.6 per nm² at 2.66–2.67 Å, Al–Sc 3.8 per nm² at 2.89 Å, Ti–Sc 7.6 per nm² at 3.03–3.04 Å", "structure": {"cell_A": [[5.503, 0.0, 0.0], [-2.751, 4.765, 0.0], [0.0, 0.0, 36.0]], "symbols": "Sc Rh Rh Rh Sc Rh Rh Rh Sc Rh Rh Rh Sc Rh Rh Rh Sc Rh Rh Rh Sc Rh Rh Rh Ti Ti Ti Al Ti Ti Ti Al Ti Ti Ti Al Ti Ti Ti Al Ti Ti Ti Al", "substrate_atoms": 24, "positions_from_the_learned_potential_A": [[2.75, 1.59, 6.56], [-1.37, 3.97, 6.64], [0.0, 1.6, 6.64], [1.37, 3.97, 6.64], [-0.0, 3.18, 8.83], [4.11, 0.8, 8.8], [2.75, 3.16, 8.8], [1.39, 0.8, 8.8], [5.5, 0.0, 11.04], [1.38, 2.38, 11.04], [2.75, 0.0, 11.04], [-1.38, 2.38, 11.04], [2.75, 1.59, 13.25], [-1.37, 3.97, 13.3], [-0.0, 1.59, 13.3], [1.37, 3.97, 13.3], [0.0, 3.18, 15.57], [4.1, 0.8, 15.51], [2.75, 3.15, 15.51], [1.41, 0.81, 15.5], [0.02, 0.02, 17.53], [1.41, 2.38, 17.91], [2.76, 0.04, 17.91], [4.1, 2.37, 17.87], [4.0, 0.67, 29.34], [2.57, 3.17, 29.34], [-0.06, 3.16, 29.34], [1.25, 0.75, 29.44], [-1.5, 3.95, 27.04], [-0.1, 1.54, 27.04], [2.61, 1.53, 27.04], [1.25, 3.93, 27.0], [4.01, 0.72, 24.67], [2.6, 3.14, 24.66], [-0.1, 3.15, 24.67], [1.25, 0.75, 24.66], [-1.49, 3.96, 22.32], [-0.09, 1.54, 22.32], [2.61, 1.53, 22.34], [1.26, 3.93, 22.3], [4.0, 0.76, 20.01], [2.64, 3.12, 20.02], [-0.08, 3.15, 19.86], [1.27, 0.76, 20.01]], "relaxed_positions_A": [[2.75, 1.59, 6.56], [-1.37, 3.97, 6.64], [0.0, 1.6, 6.64], [1.37, 3.97, 6.64], [-0.0, 3.18, 8.83], [4.11, 0.8, 8.8], [2.75, 3.16, 8.8], [1.39, 0.8, 8.8], [5.5, 0.0, 11.04], [1.38, 2.38, 11.04], [2.75, 0.0, 11.04], [-1.38, 2.38, 11.04], [2.75, 1.59, 13.26], [-1.36, 3.96, 13.29], [0.0, 1.6, 13.29], [1.36, 3.96, 13.29], [-0.0, 3.18, 15.59], [4.1, 0.81, 15.5], [2.75, 3.15, 15.5], [1.41, 0.82, 15.5], [0.02, 0.01, 17.52], [1.41, 2.38, 17.92], [2.78, 0.02, 17.93], [4.11, 2.37, 17.92], [3.99, 0.65, 29.39], [2.55, 3.14, 29.39], [-0.08, 3.14, 29.39], [1.24, 0.72, 29.49], [-1.51, 3.93, 27.09], [-0.12, 1.51, 27.09], [2.6, 1.51, 27.09], [1.24, 3.9, 27.06], [3.99, 0.7, 24.72], [2.59, 3.12, 24.72], [-0.12, 3.13, 24.72], [1.24, 0.73, 24.72], [-1.51, 3.94, 22.34], [-0.11, 1.51, 22.34], [2.59, 1.51, 22.37], [1.24, 3.91, 22.35], [4.01, 0.73, 20.05], [2.62, 3.13, 20.05], [-0.08, 3.14, 19.89], [1.27, 0.75, 20.02]], "largest_force_eV_per_A": 0.017}, "run_times": ["structure search with the learned potential PET-MAD and D3 (44 atoms): 126 s on 16 vCPUs (AMD EPYC).", "r²SCAN+rVV10 relaxation of a slab in our DFT code, 3 runs (20 to 44 atoms): 26 to 106 s each on 16 vCPUs (AMD EPYC).", "r²SCAN+rVV10 single point of a slab in our DFT code, 3 runs (20 to 44 atoms): 32 to 155 s each on 16 vCPUs (AMD EPYC)."]}